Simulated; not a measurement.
{"formula": "GaZr2(PO4)3", "space_group": "R-3c", "property": "Bader charges", "method": {"name": "r²SCAN, with Bader's analysis of the density", "program": "our DFT code", "known_error": "In our tests on over 100 crystals, our DFT code's and VASP's mean charges of an element differed by 0.01 e in the median, and by about 0.3 e at most, in perchlorates, where our DFT code's match a calculation with all the electrons."}, "notes": ["A Bader charge is not an oxidation state: in a salt it's usually smaller, and in an alloy it also counts how the atoms share the space.", "Our own script averages the atoms' charges, and gives any maximum of the density on a bond between two like atoms of a non-metal or metalloid to those atoms.", "The remaining notes are on the crystal's structure and ground state.", "The gap in r²SCAN is typically 20 to 30% too narrow, by our tests."], "values": {"mean_charges_e": {"Ga": 0.87, "Zr": 2.83, "P": 3.91, "O": -1.52}, "mean_basin_volumes_Å3": {"Ga": 25.6, "Zr": 10.0, "P": 2.8, "O": 17.0}}, "structure": {"cell": {"a": 8.8, "c": 23.79}, "sites": [["Ga", "6b", 0, 0, 0], ["Zr", "12c", 0, 0, 0.1486], ["P", "18e", 0.2879, 0, 0.25], ["O", "36f", 0.0255, 0.1977, 0.906], ["O", "36f", 0.0357, 0.2077, 0.1981]], "relaxed_in": "r²SCAN", "starting_structure": "a calculated one from the Materials Project"}, "ground_state": {"method": "r²SCAN", "program": "our DFT code", "energy_above_hull_meV_per_atom": 44, "magnetic_order": "none"}, "notes_on_the_results": {"notes": ["The basins leave out 3% of the cell, where the density is under 0.001 electrons per bohr³."]}, "run_times": {"this_property": ["Our DFT code, r²SCAN single point with Bader charges (36 atoms, 108 k-points): 19 s on 16 vCPUs (AMD EPYC)."]}}